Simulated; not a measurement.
{"formula": "C16H13N3O6S", "space_group": "P-1", "property": "relaxed structure and formation energy", "method": {"name": "r²SCAN+rVV10", "program": "dft", "known_error": "On molecular and organic crystals with hydrogen in our tests, none with a Hubbard U, it put 14 formation energies 0.1 eV per atom below their measured enthalpies, and made volumes 5% too small, on average. Its competing phases and elements may have used any of our builds. Put on one zero, their energies agreed within 0.13 meV per atom in nine of ten, but about one magnetic run in fifty ended in another state."}, "notes": ["The hull is built from a list of measured and predicted phases of these elements, in the same method. Most of those were relaxed by a learned potential and then loosely by DFT, which in a few left the potential's cell as it was.", "The formation energy leaves out zero-point energy, which matters with so much hydrogen, and in our tests those of compounds rich in N–H bonds lay 0.06 to 0.19 eV per atom below their measured enthalpies.", "The cohesive energy is relative to free atoms, and not to free molecules.", "An organic compound can lie far above the hull and still keep, since its bonds change only over high barriers.", "The groups are judged by their atoms' distances, and leave out bonds to metals.", "A label such as C1 counts that element's sites, in the structure's order.", "The formation energy is relative to graphite, H₂ molecules, O₂ molecules, N₂ molecules and orthorhombic S₈.", "Our list of phases has no other structure of this formula, so none was compared.", "In a crystal of molecules, the gap in r²SCAN+rVV10 was typically 35 to 45% narrower than by G₀W₀ in our tests."], "structure": {"cell": {"a": 6.993, "b": 10.2, "c": 11.663, "alpha": 102.33, "beta": 103.31, "gamma": 100.63}, "sites": [["C", "2i", 0.0112, 0.104, 0.2291], ["C", "2i", 0.0503, 0.231, 0.2042], ["C", "2i", 0.0903, 0.7849, 0.1513], ["C", "2i", 0.1098, 0.0889, 0.3428], ["C", "2i", 0.1845, 0.3438, 0.2937], ["C", "2i", 0.2373, 0.2051, 0.4343], ["C", "2i", 0.2402, 0.5802, 0.6652], ["C", "2i", 0.2626, 0.6961, 0.6196], ["C", "2i", 0.2742, 0.3322, 0.4094], ["C", "2i", 0.321, 0.8142, 0.1903], ["C", "2i", 0.3392, 0.5874, 0.7858], ["C", "2i", 0.3859, 0.8186, 0.6996], ["C", "2i", 0.3904, 0.0311, 0.1222], ["C", "2i", 0.4431, 0.9573, 0.6797], ["C", "2i", 0.4651, 0.7114, 0.8653], ["C", "2i", 0.4856, 0.8259, 0.8195], ["H", "2i", 0.0241, 0.7576, 0.8838], ["H", "2i", 0.0256, 0.6752, 0.104], ["H", "2i", 0.0358, 0.846, 0.0906], ["H", "2i", 0.0964, 0.9821, 0.8404], ["H", "2i", 0.1444, 0.4815, 0.607], ["H", "2i", 0.1871, 0.9553, 0.447], ["H", "2i", 0.1881, 0.691, 0.5258], ["H", "2i", 0.3109, 0.1941, 0.523], ["H", "2i", 0.3189, 0.4941, 0.8166], ["H", "2i", 0.3757, 0.4207, 0.479], ["H", "2i", 0.3678, 0.7531, 0.1177], ["H", "2i", 0.3773, 0.7827, 0.2728], ["H", "2i", 0.454, 0.2818, 0.0414], ["O", "2i", 0.0124, 0.7126, 0.3425], ["O", "2i", 0.1583, 0.4815, 0.1608], ["O", "2i", 0.2343, 0.1916, 0.7844], ["O", "2i", 0.282, 0.9798, 0.0185], ["O", "2i", 0.3578, 0.5722, 0.3447], ["O", "2i", 0.3867, 0.9966, 0.5892], ["N", "2i", 0.0899, 0.961, 0.3684], ["N", "2i", 0.2357, 0.4744, 0.2649], ["N", "2i", 0.4177, 0.9593, 0.2119], ["S", "2i", 0.0282, 0.1912, 0.7283]], "relaxed_in": "r²SCAN+rVV10", "before_relaxation": {"source": "a measured one from the Crystallography Open Database", "space_group": "P-1", "cell": {"a": 7.155, "b": 10.432, "c": 11.823, "alpha": 100.11, "beta": 104.04, "gamma": 102.28}, "sites": [["C", "2i", 0.0143, 0.1039, 0.2279], ["C", "2i", 0.0509, 0.2287, 0.203], ["C", "2i", 0.0946, 0.7899, 0.1602], ["C", "2i", 0.1112, 0.0872, 0.339], ["C", "2i", 0.1815, 0.338, 0.2903], ["C", "2i", 0.2365, 0.1998, 0.4278], ["C", "2i", 0.2454, 0.5841, 0.6751], ["C", "2i", 0.2656, 0.696, 0.6282], ["C", "2i", 0.2707, 0.3245, 0.4033], ["C", "2i", 0.322, 0.8225, 0.2], ["C", "2i", 0.3428, 0.5925, 0.7934], ["C", "2i", 0.3876, 0.8171, 0.7034], ["C", "2i", 0.3904, 0.0332, 0.1245], ["C", "2i", 0.4434, 0.9519, 0.6789], ["C", "2i", 0.4662, 0.7144, 0.8698], ["C", "2i", 0.4859, 0.8259, 0.8216], ["H", "2i", 0.011, 0.7574, 0.8755], ["H", "2i", 0.043, 0.693, 0.127], ["H", "2i", 0.049, 0.8407, 0.1075], ["H", "2i", 0.077, 0.97, 0.8308], ["H", "2i", 0.167, 0.493, 0.625], ["H", "2i", 0.171, 0.955, 0.4302], ["H", "2i", 0.204, 0.691, 0.549], ["H", "2i", 0.295, 0.184, 0.503], ["H", "2i", 0.33, 0.514, 0.824], ["H", "2i", 0.355, 0.399, 0.463], ["H", "2i", 0.365, 0.772, 0.138], ["H", "2i", 0.373, 0.8017, 0.2778], ["H", "2i", 0.462, 0.278, 0.048], ["O", "2i", 0.0123, 0.7201, 0.3478], ["O", "2i", 0.1523, 0.4775, 0.1603], ["O", "2i", 0.2246, 0.1892, 0.7836], ["O", "2i", 0.2838, 0.9825, 0.0233], ["O", "2i", 0.3447, 0.5654, 0.3404], ["O", "2i", 0.3869, 0.9894, 0.5887], ["N", "2i", 0.0916, 0.9603, 0.3661], ["N", "2i", 0.2289, 0.4692, 0.2619], ["N", "2i", 0.4175, 0.965, 0.2157], ["S", "2i", 0.0238, 0.187, 0.7246]]}}, "values": {"formation_energy_eV_per_atom": -0.232, "energy_above_hull_meV_per_atom": 308, "cohesive_energy_eV_per_atom": 5.06, "band_gap_eV": 2.63, "gap_is_direct": false, "least_direct_gap_eV": 2.65, "density_g_per_cm3": 1.63, "volume_Å3_per_atom": 9.83, "magnetic_order": "none", "covalent_groups_of_non_metals_per_formula_unit": {"C16H13N3O6S": 1}, "dimensions_of_bonding": 0, "is_polar": false, "nearest_neighbours_Å": {"H–N": 1.03, "C–H": 1.08, "C–O": 1.21, "O–N": 1.23, "C–C": 1.38, "C–N": 1.39, "O–S": 1.44}, "neighbours": {"C1, C2, C6, C7, C8, C9, C11 and C15": "1 H at 1.08 to 1.09 Å and 2 C at 1.38 to 1.40 Å (C–C–C 117 to 122°)", "C3": "2 H at 1.09 Å (108° apart), 1 C at 1.52 Å and 1 S at 1.78 Å (C–C–S 116°)", "C4 and C5": "1 N at 1.39 to 1.44 Å and 2 C at 1.39 to 1.40 Å", "C10": "2 H at 1.09 Å (107° apart), 1 N at 1.45 Å and 1 C at 1.52 Å (N–C–C 113°)", "C12 and C16": "3 C at 1.38 to 1.48 Å", "C13 and C14": "1 O at 1.21 to 1.22 Å, 1 N at 1.39 to 1.40 Å and 1 C at 1.48 Å", "H1, H2, H3, H4, H5, H7, H8, H9, H10, H11, H12 and H13": "1 C at 1.08 to 1.09 Å", "H6": "1 N at 1.03 Å, facing 1 O at 1.82 Å (N–H···O 164°)", "O1 and O3": "1 S at 1.44 Å", "O2 and O5": "1 N at 1.23 Å", "O4 and O6": "1 C at 1.21 to 1.22 Å", "N1": "1 H at 1.03 Å, 1 C at 1.39 Å and 1 S at 1.65 Å (C–N–S 127°)", "N2": "2 O at 1.23 Å (123° apart) and 1 C at 1.44 Å", "N3": "3 C (1 at 1.39, 1 at 1.40 and 1 at 1.45 Å)", "S": "2 O at 1.44 Å (120° apart), 1 N at 1.65 Å and 1 C at 1.78 Å"}, "lowest_mixture_of_other_formulas": [{"formula": "C", "share_of_atoms": 0.397}, {"formula": "(NH4)2SO4", "space_group": "Pna2_1", "share_of_atoms": 0.385, "formation_energy_eV_per_atom": -0.92, "structure_is_from": "the Materials Project"}, {"formula": "(NH4)2CO3·H2O", "space_group": "Pnma", "share_of_atoms": 0.218, "formation_energy_eV_per_atom": -0.855, "structure_is_from": "OQMD"}], "energy_above_that_mixture_meV_per_atom": 308}, "measured": ["Measured at an unlisted temperature: a = 7.155 Å, b = 10.432 Å, c = 11.823 Å, α = 100.11°, β = 104.04° and γ = 102.28° (Acta Crystallographica C, 2018; COD 2020982). The relaxed volume is 5.6% smaller. In the measured cell, the relaxed fractional coordinates put every atom but H within 0.13 Å of its measured place, and every H within 0.29 Å. A measured place of H is often rough, above all where it was found with X-rays, which hardly see H and put it too near the atom that it is bonded to."], "notes_on_the_results": {"notes": ["DFT reaches this structure both by itself and after a learned potential has taken the relaxation's first steps. No distortion of lower symmetry was looked for, except any that an order of spins or orbitals brings, so the crystal may be unstable against one.", "Its volume ends 6% smaller than in the measured structure from which it began. The calculation leaves out thermal and zero-point expansion.", "The strongest bonds, judged by their lengths, form separate C₁₆H₁₃O₆N₃S groups, and the shortest contact between those is H–O at 1.82 Å. Between atoms other than H it is O–N at 2.82 Å.", "No moments survive from a start with parallel spins.", "The band gap is indirect, from Γ to the zone-boundary point k = (0, 0.5, −0.5). The least direct gap lies at the zone-boundary point k = (0, 0.5, −0.5). Here k is in the reciprocal axes of the conventional cell."]}, "run_times": {"relaxation_and_ground_state": ["The learned potential PET-MAD, first guess at the structure, which DFT may not use (78 atoms): 69 s on 4 vCPUs (AMD EPYC).", "r²SCAN+rVV10 single point, 2 runs (78 atoms, spin-polarised): 21 s (18 k-points) and 21 s (16 k-points) on 16 vCPUs (Intel Xeon).", "r²SCAN+rVV10 relaxation, 4 runs (78 atoms): from 16 s (18 k-points, 2 steps) to 39 s (60 k-points, 2 steps) on 16 vCPUs, summing to 1.9 min.", "r²SCAN+rVV10 single point with band energies, 2 runs (78 atoms, 18 k-points): 42 s (bands at 45 k-points) and 56 s (bands at 83 k-points) on 16 vCPUs (Intel Xeon).", "Together these used 73 vCPU-minutes."]}}